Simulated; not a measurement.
{"formula": "HfZr4Co5", "space_group": "P4/mmm", "property": "plasma frequency and Fermi velocity", "method": {"name": "r²SCAN", "program": "The DFT code and BoltzTraP2 26.3.1", "known_error": "In our tests on 28 metals, its plasma frequencies missed the measured ones by 13% in the median and were mostly too high, most of all in the magnets Fe and FeSn, at 1.7 and 2.6 times the measured."}, "notes": ["BoltzTraP2 interpolated the bands from 1995 irreducible k-points. The sums over the Fermi surface are at 300 K, without spin–orbit coupling. The plasma frequency is Drude's, unscreened. All electrons are taken to have one mean free path λ, which isn't calculated. Correlations that make electrons heavier are left out.", "These are the figures of the magnetic order that is given, and can change much with that order.", "The remaining notes are on the crystal's structure and ground state.", "r²SCAN puts the magnetic metals Cr, Fe and Co too low in energy beside many of their compounds, so one that has been made can seem unstable, most of all where that element is among its competing phases.", "r²SCAN can give a metal moments that are too large, or that the real one lacks, and can choose the wrong order."], "values": {"plasma_frequency_eV": 4.56, "rms_fermi_velocity_1e5_m_per_s": 5.14, "resistivity_times_mean_free_path_1e-16_ohm_m2": 12.8, "lowest_plasma_frequency_eV": 4.08, "highest_plasma_frequency_eV": 4.78, "resistivity_times_mean_free_path_along_best_axis_1e-16_ohm_m2": 11.7, "resistivity_times_mean_free_path_along_worst_axis_1e-16_ohm_m2": 16.1, "spin_polarisation_of_current_percent": 53}, "structure": {"cell": {"a": 3.201, "c": 15.995}, "sites": [["Hf", "1a", 0, 0, 0], ["Zr", "2g", 0, 0, 0.1989], ["Zr", "2g", 0, 0, 0.3997], ["Co", "1d", 0.5, 0.5, 0.5], ["Co", "2h", 0.5, 0.5, 0.0973], ["Co", "2h", 0.5, 0.5, 0.2989]], "relaxed_in": "r²SCAN", "starting_structure": "a calculated one from the Alexandria database"}, "ground_state": {"method": "r²SCAN", "program": "dft", "energy_above_hull_meV_per_atom": 1, "magnetic_order": "ferromagnetic"}, "notes_on_the_results": {"notes": ["The plasma frequency is 4.78 eV in the ab plane and 4.08 along c, with a root mean square of 4.56.", "The resistivity times λ is 11.7 × 10⁻¹⁶ Ω m² in the ab plane and 16.1 along c, with a harmonic mean of 12.8.", "The mean plasma frequency is 3.99 eV for the majority spin and 2.20 eV for the minority spin, which add in squares. In these sums the two spins have 0.39 and 0.11 states per eV and atom, with root-mean-square velocities of 5.09 and 5.32 × 10⁵ m/s. With one relaxation time, the current's spin polarisation is 53%, in favour of the majority spin."]}, "run_times": {"this_property": ["r²SCAN single point with band energies, 13 runs (10 atoms, 512 k-points, spin-polarised): from 18 s (bands at 57 k-points) to 42 s (bands at 498 k-points) on 16 vCPUs (AMD EPYC), summing to 7.2 min.", "BoltzTraP2, band interpolation and Boltzmann transport, 5 runs (10 atoms): from 10 s (16 bands, 57 irreducible k-points) to 45 s (17 bands, 1,995 irreducible k-points) on 4 vCPUs (AMD EPYC), summing to 95 s.", "Together these used 2.0 vCPU-hours."]}}